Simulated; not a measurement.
{"formula": "C30H12F6N2O2S4", "space_group": "P-1", "property": "relaxed structure and formation energy", "method": {"name": "r²SCAN+rVV10", "program": "dft", "known_error": "On molecular and organic crystals with hydrogen in our tests, none with a Hubbard U, it put 14 formation energies 0.1 eV per atom below their measured enthalpies, and made volumes 5% too small, on average. Its competing phases and elements may have used any of our builds. Put on one zero, their energies agreed within 0.13 meV per atom in nine of ten, but about one magnetic run in fifty ended in another state."}, "notes": ["The hull is built from a list of measured and predicted phases of these elements, in the same method. Most of those were relaxed by a learned potential and then loosely by DFT, which in a few left the potential's cell as it was.", "The formation energy leaves out zero-point energy, which matters with so much hydrogen.", "The cohesive energy is relative to free atoms, and not to free molecules.", "An organic compound can lie far above the hull and still keep, since its bonds change only over high barriers.", "The groups are judged by their atoms' distances, and leave out bonds to metals.", "A label such as C1 counts that element's sites, in the structure's order.", "The formation energy is relative to graphite, H₂ molecules, O₂ molecules, N₂ molecules, orthorhombic S₈ and F₂ molecules.", "Our list of phases has no other structure of this formula, so none was compared."], "caution": "Some of these results are doubtful; see the notes after them.", "structure": {"cell": {"a": 6.393, "b": 7.623, "c": 14.298, "alpha": 77.82, "beta": 81.25, "gamma": 65.77}, "sites": [["C", "2i", 0.0354, 0.1422, 0.2348], ["C", "2i", 0.0423, 0.2917, 0.54], ["C", "2i", 0.0415, 0.3228, 0.191], ["C", "2i", 0.0901, 0.5711, 0.8873], ["C", "2i", 0.0946, 0.9329, 0.8006], ["C", "2i", 0.1308, 0.589, 0.5302], ["C", "2i", 0.1675, 0.3949, 0.5647], ["C", "2i", 0.1812, 0.4044, 0.2237], ["C", "2i", 0.2183, 0.829, 0.8806], ["C", "2i", 0.2168, 0.648, 0.9236], ["C", "2i", 0.2654, 0.6548, 0.5712], ["C", "2i", 0.3333, 0.6152, 0.2266], ["C", "2i", 0.3439, 0.9172, 0.9234], ["C", "2i", 0.4047, 0.51, 0.6377], ["C", "2i", 0.4396, 0.4796, 0.3036], ["H", "2i", 0.0895, 0.4295, 0.9196], ["H", "2i", 0.0996, 0.072, 0.7663], ["H", "2i", 0.13, 0.0601, 0.2974], ["H", "2i", 0.2537, 0.8038, 0.5558], ["H", "2i", 0.3107, 0.5688, 0.9864], ["H", "2i", 0.3612, 0.7483, 0.1993], ["O", "2i", 0.0752, 0.1213, 0.5742], ["N", "2i", 0.1909, 0.5732, 0.1833], ["S", "2i", 0.3557, 0.2864, 0.3192], ["S", "2i", 0.3703, 0.2928, 0.6473], ["F", "2i", 0.2046, 0.0398, 0.983], ["F", "2i", 0.4383, 0.0222, 0.8558], ["F", "2i", 0.4841, 0.2188, 0.025]], "relaxed_in": "r²SCAN+rVV10", "before_relaxation": {"source": "a measured one from the Crystallography Open Database", "space_group": "P-1", "cell": {"a": 6.464, "b": 7.656, "c": 14.491, "alpha": 77.61, "beta": 81.67, "gamma": 67.21}, "sites": [["C", "2i", 0.0374, 0.1432, 0.2354], ["C", "2i", 0.0402, 0.2925, 0.5391], ["C", "2i", 0.0405, 0.3252, 0.1913], ["C", "2i", 0.0873, 0.5702, 0.8849], ["C", "2i", 0.0906, 0.9302, 0.8011], ["C", "2i", 0.1298, 0.59, 0.5298], ["C", "2i", 0.1663, 0.3985, 0.5637], ["C", "2i", 0.1842, 0.4064, 0.2257], ["C", "2i", 0.2124, 0.8288, 0.8795], ["C", "2i", 0.2159, 0.6457, 0.9207], ["C", "2i", 0.2663, 0.6637, 0.5701], ["C", "2i", 0.3393, 0.6139, 0.2296], ["C", "2i", 0.3401, 0.9173, 0.9213], ["C", "2i", 0.4024, 0.5105, 0.6352], ["C", "2i", 0.4374, 0.4837, 0.3033], ["H", "2i", 0.0869, 0.4462, 0.9127], ["H", "2i", 0.0954, 0.0524, 0.7722], ["H", "2i", 0.1215, 0.073, 0.2889], ["H", "2i", 0.2646, 0.7913, 0.5555], ["H", "2i", 0.305, 0.5738, 0.9726], ["H", "2i", 0.3704, 0.7281, 0.2086], ["O", "2i", 0.0719, 0.1248, 0.5727], ["N", "2i", 0.192, 0.5755, 0.1857], ["S", "2i", 0.3525, 0.2897, 0.3199], ["S", "2i", 0.3633, 0.2956, 0.6455], ["F", "2i", 0.2116, 0.0314, 0.9793], ["F", "2i", 0.4293, 0.0231, 0.8557], ["F", "2i", 0.4927, 0.2135, 0.0306]]}}, "values": {"formation_energy_eV_per_atom": -0.247, "energy_above_hull_meV_per_atom": 289, "cohesive_energy_eV_per_atom": 5.46, "band_gap_eV": 1.22, "gap_is_direct": false, "least_direct_gap_eV": 1.28, "density_g_per_cm3": 1.81, "volume_Å3_per_atom": 11.06, "magnetic_order": "none", "covalent_groups_of_non_metals_per_formula_unit": {"C30H12F6N2O2S4": 1}, "dimensions_of_bonding": 0, "is_polar": false, "nearest_neighbours_Å": {"C–H": 1.08, "C–O": 1.23, "C–N": 1.32, "C–F": 1.35, "C–C": 1.38, "C–S": 1.71}, "neighbours": {"C1, C4, C5, C10 and C11": "1 H at 1.08 to 1.09 Å and 2 C at 1.38 to 1.40 Å (C–C–C 112 to 120°)", "C2": "1 O at 1.23 Å and 2 C at 1.45 and 1.48 Å", "C3, C6 and C9": "3 C at 1.39 to 1.50 Å", "C7, C14 and C15": "2 C at 1.38 to 1.45 Å (125 to 129° apart) and 1 S at 1.71 to 1.73 Å", "C8": "1 N at 1.32 Å, 1 C at 1.45 Å (N–C–C 123°) and 1 S at 1.74 Å", "C12": "1 H at 1.08 Å, 1 N at 1.35 Å and 1 C at 1.38 Å (N–C–C 116°)", "C13": "3 F at 1.35 Å and 1 C at 1.50 Å", "H1, H2, H3, H4, H5 and H6": "1 C at 1.08 to 1.09 Å", "O": "1 C at 1.23 Å", "N": "2 C at 1.32 and 1.35 Å (112° apart)", "S1 and S2": "2 C at 1.71 to 1.74 Å (90 to 92° apart)", "F1, F2 and F3": "1 C at 1.35 Å"}, "lowest_mixture_of_other_formulas": [{"formula": "C", "share_of_atoms": 0.518}, {"formula": "NH4(HF)3F", "space_group": "R3c", "share_of_atoms": 0.214, "formation_energy_eV_per_atom": -1.365, "structure_is_from": "the Materials Project"}, {"formula": "NH4HF2", "space_group": "Pmna", "share_of_atoms": 0.143, "formation_energy_eV_per_atom": -1.183, "structure_is_from": "the Materials Project"}, {"formula": "S", "share_of_atoms": 0.071}, {"formula": "CO2", "space_group": "Pa-3", "share_of_atoms": 0.054, "formation_energy_eV_per_atom": -1.384, "structure_is_from": "the Materials Project"}], "energy_above_that_mixture_meV_per_atom": 289}, "measured": ["Measured at 93 K: a = 6.464 Å, b = 7.656 Å, c = 14.491 Å, α = 77.61°, β = 81.67° and γ = 67.21° (Mamada et al., ACS applied materials & interfaces, 2010; COD 4510952). The relaxed volume is 3.9% smaller. In the measured cell, the relaxed fractional coordinates put every atom but H within 0.10 Å of its measured place, and every H within 0.21 Å. A measured place of H is often rough, above all where it was found with X-rays, which hardly see H and put it too near the atom that it is bonded to. One C atom's 3 nearest F in the measured crystal lie at a mean of 1.32 Å, and in the relaxed one the same atoms lie at a mean of 1.35 Å. Either the calculation or the measurement may be at fault, since published coordinates are often much less sure than the cell.", "Measured: volume 11.50 Å³/atom (93 K, diffraction)."], "notes_on_the_results": {"notes": ["DFT reaches this structure both by itself and after a learned potential has taken the relaxation's first steps. No distortion of lower symmetry was looked for, except any that an order of spins or orbitals brings, so the crystal may be unstable against one.", "The strongest bonds, judged by their lengths, form separate C₃₀H₁₂O₂N₂S₄F₆ groups, and the shortest contact between those is H–O at 2.27 Å. Between atoms other than H it is F–F at 2.84 Å.", "No moments survive from a start with parallel spins.", "The band gap is indirect, from a point near k = (−0.24, 0.13, 0.01) to the zone-boundary point k = (0.5, 0.5, 0). The least direct gap lies at a point near k = (0.43, 0.17, −0.24). Here k is in the reciprocal axes of the conventional cell.", "In our tests on crystals of molecules, so narrow a gap in r²SCAN+rVV10 was typically 25 to 40% narrower than HSE06's, which may itself be too narrow."]}, "run_times": {"relaxation_and_ground_state": ["The learned potential PET-MAD, first guess at the structure, which DFT may not use (56 atoms): 23 s on 4 vCPUs (Intel Xeon).", "r²SCAN+rVV10 single point, 2 runs (56 atoms, 18 k-points, spin-polarised): 16 to 26 s each on 16 vCPUs.", "r²SCAN+rVV10 relaxation, 5 runs (56 atoms): from 17 s (72 k-points, 2 steps) to 1.7 min (18 k-points, 15 steps) on 16 vCPUs, summing to 3.7 min.", "r²SCAN+rVV10 single point with band energies, 2 runs (56 atoms, 18 k-points): 23 s (bands at 80 k-points) and 69 s (bands at 89 k-points) on 16 vCPUs.", "Together these used 96 vCPU-minutes."]}}